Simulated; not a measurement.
{"formula": "NaLi2BO3", "space_group": "P2_1/c", "property": "band gap under pressure", "method": {"name": "r²SCAN, from cells of slightly less and more volume with the shape and atoms relaxed, at 0 K", "program": "dft", "known_error": "In our tests of r²SCAN on nine mostly stiff crystals without moments, the gap's dE/d ln V was on average 1.0 eV from the measured one and its dE/dP 7 meV per GPa, though a soft crystal's error per GPa can be many times that."}, "notes": ["The remaining notes are on the crystal's structure and ground state.", "The gap in r²SCAN is typically 20 to 30% too narrow, by our tests."], "structure": {"cell": {"a": 4.898, "b": 12.005, "c": 9.538, "beta": 105.84}, "sites": [["Na", "4e", 0.028, 0.1961, 0.3222], ["Na", "4e", 0.3495, 0.6213, 0.6132], ["Li", "4e", 0.185, 0.148, 0.058], ["Li", "4e", 0.223, 0.1534, 0.6432], ["Li", "4e", 0.2414, 0.5038, 0.9803], ["Li", "4e", 0.4773, 0.6023, 0.2027], ["B", "4e", 0.0452, 0.0228, 0.7804], ["B", "4e", 0.3612, 0.7111, 0.9232], ["O", "4e", 0.1072, 0.7412, 0.9474], ["O", "4e", 0.1378, 0.5077, 0.1595], ["O", "4e", 0.1753, 0.0352, 0.1916], ["O", "4e", 0.1653, 0.1154, 0.8585], ["O", "4e", 0.4661, 0.7353, 0.3195], ["O", "4e", 0.4758, 0.1261, 0.4962]], "relaxed_in": "r²SCAN", "starting_structure": "a measured one from the Crystallography Open Database"}, "values": {"gap_slope_with_pressure_meV_per_GPa": 65.5, "gap_slope_with_log_volume_eV": -4.48, "least_direct_gap_slope_with_log_volume_eV": -4.84, "hydrostatic_bulk_modulus_GPa": 68.4}, "ground_state": {"method": "r²SCAN", "program": "dft", "energy_above_hull_meV_per_atom": 0, "band_gap_eV": 4.76, "magnetic_order": "none"}, "notes_on_the_results": {"notes": ["With 2% less and more volume (steps of 0.02 in ln V), and the shape and atoms relaxed, the pressure changes by +1.42 and −1.31 GPa, which is a bulk modulus of 68.4 GPa. Each 1% of volume changes a by 0.28%, b by 0.29% and c by 0.37%, and the angles too.", "The r²SCAN gap changes by +89 meV when squeezed and by −90 meV when stretched, so dE/d ln V is −4.48 eV and dE/dP is 65.5 meV per GPa.", "The least direct gap changes by +97 meV when squeezed and by −97 meV when stretched, so its dE/d ln V is −4.84 eV and its dE/dP is 70.8 meV per GPa."]}, "run_times": {"this_property": ["r²SCAN relaxation in a fixed cell, 7 runs (56 atoms, 84 k-points): from 28 s (2 steps) to 55 s (5 steps) on 16 vCPUs (AMD EPYC), summing to 5.3 min.", "r²SCAN single point with band energies, 3 runs (56 atoms, 16 k-points, bands at 35 k-points): 13 to 18 s each on 16 vCPUs (AMD EPYC), summing to 48 s.", "Together these used 97 vCPU-minutes."]}}